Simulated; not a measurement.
{"formula": "CaBi2GaO6", "space_group": "R3", "property": "Bader charges", "method": {"name": "r²SCAN, with Bader's analysis of the density", "program": "our DFT code", "known_error": "In our tests on over 100 crystals, our DFT code's and VASP's mean charges of an element differed by 0.01 e in the median, and by about 0.3 e at most, in perchlorates, where our DFT code's match a calculation with all the electrons."}, "notes": ["Sites are numbered by element in the order of the structure's list, and are given only where an element's atoms differ by 0.05 e or more.", "A Bader charge is not an oxidation state: in a salt it's usually smaller, and in an alloy it also counts how the atoms share the space.", "Our own script averages the atoms' charges, and gives any maximum of the density on a bond between two like atoms of a non-metal or metalloid to those atoms.", "The values leave out spin–orbit coupling.", "The remaining notes are on the crystal's structure and ground state.", "r²SCAN can choose the wrong magnetic order, or give one to a crystal that really has none."], "caution": "The crystal's structure or ground state is in some doubt; see the notes after the results.", "structure": {"cell": {"a": 5.67, "c": 14.802}, "sites": [["Ca", "3a", 0, 0, 0], ["Bi", "3a", 0, 0, 0.2146], ["Bi", "3a", 0, 0, 0.723], ["Ga", "3a", 0, 0, 0.5094], ["O", "9b", 0.0027, 0.4058, 0.7806], ["O", "9b", 0.0064, 0.7324, 0.6047]], "relaxed_in": "r²SCAN", "starting_structure": "a calculated one from the Alexandria database"}, "values": {"mean_charges_e": {"Ca": 1.57, "Bi": 2.01, "Ga": 1.98, "O": -1.26}, "charges_of_unlike_sites_e": {"Bi1": 2.11, "Bi2": 1.92}, "mean_basin_volumes_Å3": {"Ca": 11.4, "Bi": 17.8, "Ga": 7.5, "O": 13.8}}, "ground_state": {"method": "r²SCAN", "program": "our DFT code", "energy_above_hull_meV_per_atom": 100, "magnetic_order": "ferromagnetic", "kind_of_order_is_decided_in_this_method": false}, "notes_on_the_results": {"notes": ["The remaining notes are on the crystal's structure and ground state.", "The magnetic order is undecided, since the lowest states are too close to rank with confidence.", "The gap depends on the order: in r²SCAN and on the same k-points, another state, with opposed spins and no net moment, has a gap that is 0.12 eV wider.", "In r²SCAN, a gap as narrow as this crystal's is often half the real one, or less.", "By the formula's charges, its Bi has a partly filled s shell, so in the real crystal those ions may split into two valences, and have no moments. In our tests the lowest forms of BaBiO₃, SrBiO₃ and BiO₂ had two Bi sites and no moments."]}, "run_times": {"this_property": ["Our DFT code, r²SCAN single point with Bader charges (10 atoms, 392 k-points, spin-polarised): 17 s on 16 vCPUs (AMD EPYC)."]}}